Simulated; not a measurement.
{"compound": "W(iPr-amd)(C5Me5)(NtBu)", "formula": "C22H41N3W", "g_per_mol": 531.4, "ligands_with_charges_guessed_from_their_bond_lengths": {"iPr-amd": "CC(C)N=C(C)[N-]C(C)C, bound by 2 N", "C5Me5": "Cc1c(C)c(C)[c-](C)c1C, bound by 5 C", "NtBu": "CC(C)(C)[N-2], bound by 1 N"}, "crystal": "The start is a measured structure (at 150 K, Yonke et al., 2014, doi:10.1021/om500532s; COD 4083753). As it's used here, it's in Pnma and is made of molecules, with 4 C22H41N3W in a primitive cell.", "method": "Plane-wave PAW DFT in VASP 6.6.1, at 520 eV, without spin–orbit coupling. rev-vdW-DF2 relaxed the crystal, with its cell and in its starting symmetry unless a mode at Γ proved clearly unstable, and the free molecule. r²SCAN-D4, r²SCAN+rVV10 and, in all but the dearest crystals, PBE0-D4 are single points on those structures. The compound is taken to stay this crystal and to evaporate whole: melting, other crystal forms, the loss of a ligand and decomposition weren't calculated, so a value doesn't show that it can be sublimed. Each molecule is in a cube that keeps it over 9 Å from its images, with a dipole correction. The crystal's k-mesh is 2×1×1 for its energies, in a primitive cell of 9.2×14.6×17.2 Å, and repeats over at least 10.5 Å for its relaxation. PBE0's exact exchange is cut off at 7 Å in both phases. No larger or smaller molecule was tried in the vapour. Its vibrations weren't calculated, so it has no vapour pressure, and the crystal's stability is untested.", "known_errors": ["In a check against measurements, rev-vdW-DF2 met our marks for enthalpies and temperatures, but missed our mark for changes between like compounds. They're mostly halides, carbonyls, cyclopentadienyls and β-diketonates, with no amide or alkoxide. Some vibrations, single points and gases' shapes were redone after its first scores.", "On 69 measured crystals the enthalpy's mean error was 13% in rev-vdW-DF2, 13% in r²SCAN-D4, 19% in r²SCAN+rVV10 and 11% in PBE0-D4, with biases of +8%, +3%, +17% and +3%. Part of that is the measurements', as two of one compound differ by 13% on average, in the 39 that have several. In rev-vdW-DF2 the change between 92 like pairs was off by 14 kJ/mol (81% of its mean size), with the right sign in 40 of the 53 changes of 10 kJ/mol or more.", "On 29, the kelvins at which a measured pressure is reached were off by 8%, 12%, 8% and 12%, in that order of methods, and the pressures by a mean 1.0, 1.6, 1.0 and 1.7 powers of ten. For the 16 metal-organics, hypothetical packings included, log10 of the calculated pressure over the measured one averaged +1.2, +1.9, +0.1 and +2.4, and 9 M(acac)3's entropies of sublimation were 12 to 20% too high, which r²SCAN+rVV10's high enthalpies offset.", "Hypothetical packings were off by 24% in 25 enthalpies and 15% in 6 temperatures, in rev-vdW-DF2. The worst temperature, ZrBr4's, was off by -44%.", "A second DFT program, our DFT code, repeated 44 early crystals' static energies on the same structures. It differed by a mean 1.5% in r²SCAN+rVV10, but was always lower in rev-vdW-DF2: by 4 to 7% for compounds with carbon, and by up to 18% for halides.", "In small crystals, 680 eV (six tested) or finer grids (five) moved the static energies by 0.6% at most. Another 3 Å on the least vacuum and the mesh's least repeat (eleven) moved them by up to 0.3%, or 2% in SbI3. A larger cell for the vibrations moved six crystals' entropies by up to 1.6%, and their lowest optical modes by up to 7%, but in 39 whose first cell had forces of over 0.04 eV/Å it moved the entropy by up to 6%, and in 17 of those a low mode by 10 to 58%. ", "For a random 30 early molecules of over 35 atoms, a longer search of the gas's shapes, from another seed, gained at most 0.6 kJ/mol (0.3% of the static energy). "], "spin": {"net_unpaired_electrons": "0", "about": "No other spin of the crystal's own molecule was calculated."}, "sublimation": [{"change": "W(iPr-amd)(C5Me5)(NtBu), crystal → W(iPr-amd)(C5Me5)(NtBu), gas", "static_energy_kJ_per_mol": {"rev-vdW-DF2": 132.6, "r²SCAN-D4": 113.7, "r²SCAN+rVV10": 134.1, "PBE0-D4": 108.1, "range": "26.0 kJ/mol, 21% of their mean size"}, "enthalpy_at_298_K_kJ_per_mol_guessed_as_2RT_less": {"rev-vdW-DF2": 127.6, "r²SCAN-D4": 108.7, "r²SCAN+rVV10": 129.1, "PBE0-D4": 103.2, "range": "25.9 kJ/mol, 22% of their mean size"}}], "parts_of_the_first_static_energy_kJ_per_mol": {"parting_the_rigid_molecules_in_rev-vdW-DF2": 134.9, "their_relaxing_in_the_gas_in_rev-vdW-DF2": -2.3, "the_D4_term_of_r²SCAN-D4": 82.1, "the_D4_term_of_PBE0-D4": 126.0}, "in_rev-vdW-DF2": {"mean_bonds_Å": {"measured": {"W–N": 2.021, "W–C": 2.348}, "relaxed_crystal": {"W–N": 2.028, "W–C": 2.356}, "gas": {"W–N": 2.031, "W–C": 2.351}}, "crystal": {"density_g_per_cm3": 1.531, "short_contacts_between_molecules_Å": {"H···H": 2.0, "C···C": 3.26, "C···H": 2.76}, "space_group": "Pnma", "hall_symbol": "-P 2ac 2n", "cell_Å_and_degrees": [17.186, 14.62, 9.176, 90.0, 90.0, 90.0], "fractional_sites": "W 0.4270 0.2500 0.1403; N 0.3772 0.2500 0.9719; N 0.3528 0.1748 0.2876; C 0.3799 0.0102 0.2927; C 0.2635 0.0693 0.1574; C 0.2505 0.2500 0.8542; C 0.3632 0.1637 0.7467; C 0.2323 0.2500 0.3877; C 0.5630 0.2500 0.9002; C 0.5652 0.0743 0.1075; C 0.5361 0.1445 0.4359; C 0.3171 0.0837 0.2892; C 0.3393 0.2500 0.8320; C 0.3124 0.2500 0.3236; C 0.5448 0.2500 0.0601; C 0.5405 0.1684 0.1527; C 0.5388 0.2018 0.3009; H 0.4174 0.0176 0.1962; H 0.4162 0.0162 0.3907; H 0.3533 0.9415 0.2912; H 0.2163 0.1202 0.1540; H 0.2369 0.0007 0.1606; H 0.2980 0.0757 0.0565; H 0.2208 0.2500 0.7478; H 0.2320 0.3111 0.9152; H 0.4267 0.1622 0.7310; H 0.3353 0.1624 0.6384; H 0.3463 0.1018 0.8073; H 0.1874 0.2500 0.3016; H 0.2225 0.3111 0.4551; H 0.6264 0.2500 0.8806; H 0.5389 0.3108 0.8456; H 0.5461 0.0585 0.9962; H 0.5419 0.0209 0.1798; H 0.6295 0.0676 0.1094; H 0.5805 0.1674 0.5149; H 0.5475 0.0721 0.4114; H 0.4791 0.1489 0.4908; H 0.2820 0.0769 0.3900"}, "gas": {"W(iPr-amd)(C5Me5)(NtBu)": {"search": "The learned potential OrbMol-v2 relaxed 40 shaken starts, with any groups turned, and no other isomer tried. DFT relaxed the shape that it has in the crystal's start, and the potential's lowest. They ended within 0.3 kJ/mol.", "ligand_atoms_at_bonding_distance": "W has 5 C and 3 N", "dipole_D": 2.5, "structure_Å": "W -0.142 -0.060 -0.133; N 1.181 -0.437 -1.244; N 0.542 1.626 1.036; N 0.646 -0.410 1.850; C -0.005 3.785 -0.011; C 2.345 2.926 -0.048; C 0.329 -2.733 2.598; C 2.594 -1.933 1.896; C 3.591 -0.451 -1.588; C 2.008 0.074 -3.470; C 2.128 -2.265 -2.534; C 2.125 1.299 2.974; C -1.716 -1.188 -2.748; C -2.373 1.843 -2.029; C -2.129 -2.933 -0.118; C -2.857 1.977 1.174; C -2.711 -0.867 2.313; C 1.037 2.974 0.751; C 1.268 -1.533 2.555; C 2.210 -0.765 -2.195; C 1.100 0.845 1.970; C -1.826 -0.637 -1.357; C -2.072 0.770 -1.026; C -1.959 -1.443 -0.140; C -2.456 0.781 0.367; C -2.389 -0.526 0.890; H -0.240 3.281 -0.960; H -0.932 3.893 0.568; H 0.385 4.790 -0.233; H 3.128 2.361 0.480; H 2.724 3.943 -0.239; H 2.160 2.430 -1.014; H 0.084 -3.044 1.572; H 0.814 -3.575 3.115; H -0.605 -2.494 3.124; H 3.305 -1.093 1.863; H 3.067 -2.763 2.445; H 2.400 -2.257 0.862; H 4.389 -0.698 -2.307; H 3.753 -1.039 -0.673; H 3.668 0.616 -1.335; H 1.032 -0.150 -3.926; H 2.798 -0.143 -4.208; H 2.037 1.147 -3.228; H 1.153 -2.504 -2.984; H 2.921 -2.547 -3.246; H 2.243 -2.869 -1.621; H 3.144 1.189 2.568; H 2.066 0.701 3.892; H 1.982 2.357 3.230; H -2.715 -1.406 -3.166; H -1.136 -2.122 -2.766; H -1.221 -0.476 -3.425; H -1.682 1.805 -2.884; H -2.299 2.849 -1.592; H -3.401 1.732 -2.428; H -1.414 -3.433 -0.788; H -1.982 -3.349 0.889; H -3.147 -3.218 -0.447; H -3.828 1.800 1.666; H -2.960 2.873 0.547; H -2.125 2.202 1.969; H -3.711 -0.487 2.581; H -2.713 -1.953 2.478; H -1.990 -0.417 3.017; H 1.230 3.488 1.713; H 1.471 -1.224 3.599"}}}, "run_times": ["r²SCAN single point on a molecule, to choose its spin, in VASP (67 atoms): 258 s on 32 vCPUs (AMD EPYC).", "rev-vdW-DF2 relaxation of a crystal and its cell in VASP (268 atoms): 1,663 s on 32 vCPUs (AMD EPYC).", "single points on a crystal, up to r²SCAN+rVV10, in VASP (268 atoms): 990 s on 32 vCPUs (AMD EPYC).", "single points on a crystal, up to PBE0, in VASP (268 atoms): 4,018 s on 32 vCPUs (Intel Xeon).", "rev-vdW-DF2 single point on a molecule in its crystal's shape, in VASP (67 atoms): 226 s on 32 vCPUs (AMD EPYC).", "a search of a molecule's shapes, with the learned potential OrbMol-v2 (67 atoms): 311 s on 8 vCPUs (Intel Xeon).", "rev-vdW-DF2 relaxation of a molecule in VASP, 2 runs (67 atoms): 1,015 to 1,244 s each on 32 vCPUs (AMD EPYC).", "single points on a molecule, up to r²SCAN+rVV10, in VASP (67 atoms): 476 s on 32 vCPUs (AMD EPYC).", "single points on a molecule, up to PBE0, in VASP (67 atoms): 483 s on 32 vCPUs (AMD EPYC)."]}